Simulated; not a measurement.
{"formula": "Ca2YSbO6", "space_group": "R-3", "property": "large polarons", "method": {"name": "r²SCAN, by Fröhlich's model and Feynman's solution of it, from the band masses, the Born charges and the vibrations at Γ", "program": "dft", "known_error": "In our tests on six simple semiconductors and halides, the electrons' coupling lay within 20% of the value that follows from measurements in five (listed by Devreese, arXiv:cond-mat/0004497) and was half of it in CuCl (whose measured phonon we took from memory), and holes, edges of d or f bands and compounds of Pb, Bi or Po weren't tested."}, "notes": ["Spin–orbit coupling is left out. Where an edge is made of the levels of Sb, other than s levels, it can change that carrier's mass severalfold, and the other values change with the mass.", "Masses are in electron masses, at the polar phonons' energy from each band edge, and α is the Fröhlich coupling. The model leaves out short-range forces, which can trap a carrier whatever its α.", "Here k is in the reciprocal vectors of the cell that is given.", "The remaining notes are on the crystal's structure and ground state.", "The gap in r²SCAN is typically 20 to 30% too narrow, by our tests."], "caution": "Some of these results are doubtful; see the notes after them.", "values": {"electron_frohlich_coupling": 2.17, "electron_polaron_binding_meV": 142, "electron_polaron_mass_m_e": 0.7, "hole_frohlich_coupling": 4.94, "hole_polaron_binding_meV": 337, "hole_polaron_mass_m_e": null, "mean_longitudinal_polar_phonon_meV": 64}, "structure": {"cell": {"a": 5.765, "c": 13.951}, "sites": [["Ca", "6c", 0, 0, 0.2703], ["Y", "3a", 0, 0, 0], ["Sb", "3b", 0, 0, 0.5], ["O", "18f", 0.0331, 0.416, 0.2506]], "relaxed_in": "r²SCAN", "starting_structure": "a calculated one, made by putting other elements into a structure from the Materials Project or the Crystallography Open Database and relaxing it with the learned potential PET-OMat"}, "ground_state": {"method": "r²SCAN", "program": "dft", "energy_above_hull_meV_per_atom": 26, "magnetic_order": "none"}, "notes_on_the_results": {"notes": ["ε∞ is 3.65 and ε₀ is 17.4, and 1/ε∞ − 1/ε₀, as a mean over directions, is 0.215. The longitudinal polar modes that screen most lie between 32 and 91 meV.", "Electrons, at Γ: the conductivity mass is 0.46, and α uses ⟨√m⟩² = 0.46. Summed over the polar modes, α is 2.17, and with a mean phonon of 64 meV the length √(ħ/2mω) is 11.5 Å. The polaron is bound by 142 meV, and its mass is 0.70.", "Holes, at the zone-boundary point k = (0.5, 0, 0.5): the conductivity mass is 2.0, and α uses ⟨√m⟩² = 2.3. Summed over the polar modes, α is 4.94, and with a mean phonon of 63 meV the length √(ħ/2mω) is 5.1 Å. The polaron is bound by 337 meV, and its mass is 12. With the band's anisotropy, the coupling is taken to add to the polaron's mass as α = 5.78 would in a round band. By direction and band, the masses run from about 1.1 to 5.4 or more, so one mass stands for them only roughly. The polaron's mass counts as no value, since at so strong a coupling it rises steeply with any error in α, and the carrier may trap itself.", "The remaining notes are on the crystal's structure and ground state.", "The crystal lies 26 meV per atom above another structure of this formula, one from our own calculations in space group P2_1/c."]}, "run_times": {"this_property": ["r²SCAN DFPT Γ-point phonons, permittivity and Born charges with their ground state (10 atoms, 4×4×4 k-mesh, further k-points of its own for the field's response): 16 s on 16 vCPUs (Intel Xeon).", "r²SCAN single point with band energies (10 atoms, 4×4×4 k-mesh, bands at 77 k-points): 15 s on 4 vCPUs (Intel Xeon).", "r²SCAN single point with band energies (10 atoms, 4×4×4 k-mesh, bands at 189 k-points): 5 s on 16 vCPUs (Intel Xeon).", "Together these used 6.6 vCPU-minutes."]}}